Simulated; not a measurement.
{"formula": "MnPtSe4", "space_group": "C2/m", "property": "band gap", "method": {"name": "HSE06, without phonons or spin–orbit coupling", "program": "dft", "known_error": "In our tests HSE06 left no gap in two magnets that are measured to have one of about 1 eV or more."}, "notes": ["The calculation keeps the crystal's symmetry, so it could miss a gap that needs orbitals or charges to order, or atoms to pair.", "The remaining notes are on the crystal's structure and ground state.", "Without a U, r²SCAN+rVV10 can turn an insulating sulfide or selenide with moments into a metal, as r²SCAN did GaV₄S₈ in our tests, though most such metals had no gap in HSE06 either.", "r²SCAN+rVV10 can give a metal moments that are too large, or that the real one lacks, and can choose the wrong order."], "values": {"band_gap_eV": 0.0}, "structure": {"cell": {"a": 12.758, "b": 3.653, "c": 6.301, "beta": 119.75}, "sites": [["Mn", "2a", 0, 0, 0], ["Pt", "2d", 0, 0.5, 0.5], ["Se", "4i", 0.1217, 0, 0.4539], ["Se", "4i", 0.3768, 0, 0.0399]], "relaxed_in": "r²SCAN+rVV10", "starting_structure": "a calculated one from the Alexandria database"}, "ground_state": {"method": "r²SCAN+rVV10", "program": "dft", "energy_above_hull_meV_per_atom": 26, "band_gap_eV": 0.0, "band_gap_with_spin_orbit_eV": 0.0, "magnetic_order": "antiferromagnetic"}, "run_times": {"this_property": ["HSE06 single point with band energies (12 atoms, 100 k-points, bands at 8 k-points, spin-polarised): 21 min on 16 vCPUs (AMD EPYC).", "HSE06 single point with band energies (12 atoms, 100 k-points, bands at 8 k-points, spin-polarised): 9.8 min on 32 vCPUs (AMD EPYC).", "PBEsol+U single point, 6 runs (12 atoms, 15 k-points, spin-polarised): 9 to 15 s each on 4 vCPUs (AMD EPYC), summing to 75 s.", "PBEsol+U search for the lowest filling of the orbitals (12 atoms, 15 k-points, spin-polarised, light settings): 18 s on 4 vCPUs (AMD EPYC).", "Together these used 11 vCPU-hours."]}}